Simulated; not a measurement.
{"formula": "MoPd5Ag2", "space_group": "I4/mmm", "property": "relaxed structure and formation energy", "method": {"name": "r²SCAN", "program": "dft", "known_error": "On alloys and other crystals with few anions or none in our tests, it missed measured formation enthalpies by 0.05 eV per atom and volumes by 1.5% on average. Its competing phases and elements may have used any of our builds. Put on one zero, their energies agreed within 0.13 meV per atom in nine of ten, but about one magnetic run in fifty ended in another state."}, "notes": ["A learned potential took the relaxation's first steps, and DFT finished it. No distortion of lower symmetry was looked for, except any that an order of spins or orbitals brings, so the crystal may be unstable against one.", "The hull is built from a list of measured and predicted phases of these elements, in the same method. Most of those were relaxed by a learned potential and then loosely by DFT, which in a few left the potential's cell as it was.", "In our tests the cohesive energies of 22 transition metals missed by 0.4 eV per atom on average, and a compound carries its elements' errors in proportion.", "The states at the Fermi level are averaged over about 0.1 eV.", "A label such as Pd1 counts that element's sites, in the structure's order.", "The formation energy is relative to bcc Mo, fcc Pd (ferromagnetic in r²SCAN, unlike the real metal; the moments lower that metal by about 10 meV per Pd atom) and fcc Ag.", "Our list of phases has no other structure of this formula, so none was compared.", "r²SCAN can give a metal moments that are too large, or that the real one lacks, and can choose the wrong order."], "structure": {"cell": {"a": 3.967, "c": 15.731}, "sites": [["Mo", "2a", 0, 0, 0], ["Pd", "2b", 0, 0, 0.5], ["Pd", "8g", 0, 0.5, 0.118], ["Ag", "4e", 0, 0, 0.2523]], "relaxed_in": "r²SCAN", "before_relaxation": {"source": "a calculated one from the Alexandria database", "space_group": "I4/mmm", "cell": {"a": 4, "c": 15.926}, "sites": [["Mo", "2a", 0, 0, 0], ["Pd", "2b", 0, 0, 0.5], ["Pd", "8g", 0, 0.5, 0.1174], ["Ag", "4e", 0, 0, 0.2522]]}}, "values": {"formation_energy_eV_per_atom": -0.052, "energy_above_hull_meV_per_atom": 31, "cohesive_energy_eV_per_atom": 4.04, "band_gap_eV": 0.0, "states_at_fermi_level_per_eV_per_atom": 0.6, "unenhanced_sommerfeld_coefficient_mJ_per_K2_per_mol_of_atoms": 1.41, "density_g_per_cm3": 11.32, "volume_Å3_per_atom": 15.47, "magnetic_order": "antiferromagnetic", "kind_of_order_is_decided_in_this_method": true, "net_moment_μB_per_formula_unit": 0.0, "dimensions_of_bonding": 3, "is_polar": false, "nearest_neighbours_Å": {"Mo–Pd": 2.72, "Pd–Pd": 2.72, "Ag–Ag": 2.81}, "neighbours": {"Mo": "12 Pd (8 at 2.72 and 4 at 2.80 Å) [cuboctahedron]", "Pd1": "8 Pd at 2.72 Å and 4 Mo at 2.80 Å [cuboctahedron]", "Pd2": "2 Mo at 2.72 Å, 6 Pd (2 at 2.72 and 4 at 2.80 Å) and 4 Ag (2 at 2.85 and 2 at 2.90 Å) [cuboctahedron]", "Ag": "4 Ag at 2.81 Å and 8 Pd (4 at 2.85 and 4 at 2.90 Å) [cuboctahedron]"}, "shortest_distances_of_other_pairs_Å": {"Mo–Mo": 3.97, "Mo–Ag": 3.97}, "lowest_mixture_of_other_formulas": [{"formula": "MoPd8", "space_group": "I4/mmm", "share_of_atoms": 0.438, "formation_energy_eV_per_atom": -0.092, "structure_is_from": "Alexandria"}, {"formula": "PdAg3", "space_group": "P4/mmm", "share_of_atoms": 0.333, "formation_energy_eV_per_atom": -0.075, "structure_is_by_analogy": true}, {"formula": "MoPd2", "space_group": "Immm", "share_of_atoms": 0.229, "formation_energy_eV_per_atom": -0.079, "structure_is_from": "the Materials Project"}], "energy_above_that_mixture_meV_per_atom": 31}, "run_times": {"relaxation_and_ground_state": ["The learned potential PET-MAD, first guess at the structure, which DFT may not use (8 atoms): 10 s on 4 vCPUs (Intel Xeon).", "r²SCAN single point, 7 runs (8 atoms): from 9 s (243 k-points, light settings) to 67 s (800 k-points, spin-polarised) on 4 vCPUs (Intel Xeon), summing to 3.3 min.", "r²SCAN single point, 3 runs (16 atoms, spin-polarised): from 15 s (196 k-points, light settings) to 66 s (400 k-points) on 16 vCPUs (Intel Xeon), summing to 99 s.", "r²SCAN relaxation (8 atoms, 400 k-points, spin-polarised, 4 steps): 14 s on 16 vCPUs (Intel Xeon).", "r²SCAN single point (16 atoms, 288 k-points, spin-polarised, light settings): 1.7 min on 16 vCPUs (Intel Xeon).", "r²SCAN single point with band energies (16 atoms, 400 k-points, bands at 168 k-points, spin-polarised): 79 s on 16 vCPUs (Intel Xeon).", "Together these used 93 vCPU-minutes."]}}